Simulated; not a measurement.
{"formula": "CoAs3", "space_group": "Im-3", "property": "the elastic constants, and the bulk, shear and Young's moduli", "method": {"name": "small strains, starting from the crystal as relaxed in r²SCAN+rVV10", "program": "our DFT code", "run_in": "r²SCAN+rVV10", "as_run": ["Our DFT code strained the relaxed crystal, in r²SCAN+rVV10."], "in_general": "The cell is strained slightly along each independent direction, its atoms are relaxed, and the elastic constants are read from the stresses, in the ground state's own method and magnetic order. The moduli are Hill's means for a dense polycrystal at 0 K. They say how a perfect crystal gives at first, and nothing of when it yields or breaks. Our DFT code, VASP or ABINIT gives the forces and stresses, and our own scripts fit the constants to them. Outside our DFT code they also relax the atoms, and they correct VASP's stress for its cutoff."}, "notes": ["Our DFT code strained the relaxed crystal, in r²SCAN+rVV10."], "values": {"bulk_modulus_in_GPa": 128, "shear_modulus_in_GPa": 99, "Young's_modulus_in_GPa": 235}, "structure": {"cell": {"a": 8.175}, "sites": [["Co", "8c", 0.25, 0.25, 0.25], ["As", "24g", 0, 0.1508, 0.3416]], "relaxed_in": "r²SCAN+rVV10", "starting_structure": "a measured one from the Crystallography Open Database"}, "notes_on_the_results": {"notes": ["Elastic constants in GPa (atoms relaxed under strains of about 1%): C₁₁ = 278, C₁₂ = 52.8, C₄₄ = 90.3.", "A polycrystal, by Hill's mean: bulk modulus 128 GPa, shear modulus 98.7 GPa, Young's modulus 235 GPa, Poisson's ratio 0.19."]}, "run_times": {"this_calculation": ["Our DFT code, r²SCAN+rVV10 relaxation in a fixed cell for the elastic constants, 2 runs (16 atoms, 10×10×10 k-mesh, 5 steps): 4.2 to 4.4 min each on 16 vCPUs (AMD EPYC)."]}}